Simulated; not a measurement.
{"material": "ZrSeS on MoTeS", "family": "stacked monolayers of transition-metal dichalcogenides", "design": {"first": "MoTeS", "second": "ZrSeS"}, "what": "The band offsets of one monolayer on another. The barrier for an electron is the second sheet's conduction edge less the first's, and for a hole the first's valence edge less the second's. Where a sheet's two faces are of different elements, the one named last faces the other sheet. A polar sheet's free structure may be given either way up. No sheet's stability was tested. Structures are Cartesian, in Å.", "method": "Each free sheet is relaxed in r²SCAN+rVV10 within its structure type, after a rough relaxation in PBEsol. Its band edges against the vacuum are HSE06's, with r²SCAN's shift by spin–orbit coupling. A slightly strained common cell, relaxed in r²SCAN+rVV10, adds the dipole that joining makes. It stands for a twisted or incommensurate stack, on which the spacing and binding depend. The sheets' mixing of states and screening of each other are left out, as are excitons, and an alloy is one ordered cell. All is in VASP, without spin polarisation.", "check_against_measurements": {"summary": "Five measured barriers for electrons, all between dichalcogenides of Mo, W or Pt, were missed by 0.07 eV on average, and the difference between two that share a sheet by 0.13 eV, against 0.29 for predicting no change. Three are differences of excitons' energies that neglect their binding, so are probably too small (Baranowski 2017, Catanzaro 2023, Zhao 2024), one is converted from a valence offset (Li 2021, with Goryca 2019's gaps), and the only one from tunnelling spectra was missed by 0.26 eV (Zhang 2025). No polar sheet, no sheet of Zr, Hf or Pd, and no gap or binding energy was checked.", "properties": {"barrier for electrons": {"bar": "missed, with only five measured junctions and four independent changes, where it asks for six of each (their error in a change was 0.13 eV, against 0.29 for predicting none)", "least_change_taken_as_resolved": "0.3 eV"}}, "failed": {"barrier for holes": "an error in a change of 1.12 eV, against a bar of 0.35 and 1.07 for predicting no change, mostly through three doubtful measurements among nine"}}, "caution": "Some of these results are doubtful; see the notes after them.", "first": {"name": "MoTeS", "formula": "MoTeS", "structure_type": "trigonal prisms, like MoS₂", "edges_against_the_facing_vacuum_eV": {"r2SCAN": {"valence": -6.036, "conduction": -4.918}, "HSE06": {"valence": -6.316, "conduction": -4.807}, "HSE06_with_spin_orbit_shift": {"valence": -6.302, "conduction": -4.812}}, "edges_in_this_cell's_zone": ["0.06 Å⁻¹ from Γ", "K"], "gap_eV": 1.49, "least_direct_gap_eV": 1.747, "vacuum_rise_from_far_to_facing_side_eV": 1.564, "before_relaxing": {"symbols": ["S", "Mo", "Te"], "cell": [[3.1571, 0.0, 0.0], [-1.57855, 2.734129, 0.0], [0.0, 0.0, 17.622371]], "positions": [[-0.0, 1.822753, 7.0], [0.0, 0.0, 8.576602], [-0.0, 1.822753, 10.622371]]}, "relaxed": {"symbols": ["S", "Mo", "Te"], "cell": [[3.353592, 0.0, 0.0], [-1.676796, 2.904296, 0.0], [0.0, 0.0, 17.358721]], "positions": [[-0.0, 1.936197, 7.0], [-0.0, 0.0, 8.468787], [-0.0, 1.936197, 10.358721]]}}, "second": {"name": "ZrSeS", "formula": "ZrSeS", "structure_type": "octahedra, like CdI₂", "edges_against_the_facing_vacuum_eV": {"r2SCAN": {"valence": -6.17, "conduction": -5.092}, "HSE06": {"valence": -6.421, "conduction": -4.932}, "HSE06_with_spin_orbit_shift": {"valence": -6.305, "conduction": -4.929}}, "edges_in_this_cell's_zone": ["Γ", "M"], "gap_eV": 1.376, "least_direct_gap_eV": 1.981, "vacuum_rise_from_far_to_facing_side_eV": -0.084, "before_relaxing": {"symbols": ["S", "Zr", "Se"], "cell": [[3.6751, 0.0, 0.0], [-1.83755, 3.18273, 0.0], [0.0, 0.0, 17.151943]], "positions": [[-0.0, 2.12182, 7.0], [0.0, 0.0, 8.450097], [1.83755, 1.06091, 10.151943]]}, "relaxed": {"symbols": ["S", "Zr", "Se"], "cell": [[3.73564, 0.0, 0.0], [-1.86782, 3.235159, 0.0], [0.0, 0.0, 17.006284]], "positions": [[-0.0, 2.156773, 7.0], [-0.0, 0.0, 8.38677], [1.86782, 1.078386, 10.006284]]}}, "alignment": "type II, with electrons in ZrSeS and holes in MoTeS, 1.37 eV apart", "barriers_from_first_into_second_eV": {"electron": -0.116, "hole": 0.002}, "stack": {"principal_strains": [[-0.0088, -0.0088], [0.009, 0.009]], "spacing_A": 3.299, "rigid_binding_meV_per_A2": 15.47, "rise_of_second_sheet_by_the_dipole_eV": 0.001, "before_relaxing": {"symbols": ["S", "Mo", "Te", "S", "Mo", "Te", "S", "Mo", "Te", "S", "Mo", "Te", "S", "Mo", "Te", "S", "Mo", "Te", "S", "Mo", "Te", "S", "Mo", "Te", "S", "Mo", "Te", "S", "Zr", "Se", "S", "Zr", "Se", "S", "Zr", "Se", "S", "Zr", "Se", "S", "Zr", "Se", "S", "Zr", "Se", "S", "Zr", "Se"], "cell": [[9.972569, 0.0, 0.0], [-4.986285, 8.636498, 0.0], [0.0, 0.0, 23.767005]], "positions": [[-0.0, 1.919221, 10.358721], [0.0, 0.0, 8.889934], [-0.0, 1.919221, 7.0], [-1.662095, 4.798054, 10.358721], [-1.662095, 2.878833, 8.889934], [-1.662095, 4.798054, 7.0], [-3.32419, 7.676887, 10.358721], [-3.32419, 5.757665, 8.889934], [-3.32419, 7.676887, 7.0], [3.32419, 1.919221, 10.358721], [3.32419, 0.0, 8.889934], [3.32419, 1.919221, 7.0], [1.662095, 4.798054, 10.358721], [1.662095, 2.878833, 8.889934], [1.662095, 4.798054, 7.0], [-0.0, 7.676887, 10.358721], [-0.0, 5.757665, 8.889934], [-0.0, 7.676887, 7.0], [6.648379, 1.919221, 10.358721], [6.648379, 0.0, 8.889934], [6.648379, 1.919221, 7.0], [4.986284, 4.798054, 10.358721], [4.986284, 2.878833, 8.889934], [4.986284, 4.798054, 7.0], [3.324189, 7.676887, 10.358721], [3.324189, 5.757665, 8.889934], [3.324189, 7.676887, 7.0], [6.00861, 0.992523, 13.760721], [7.433263, 2.637571, 15.147491], [5.296285, 3.048833, 16.767005], [3.159305, 3.460094, 13.760721], [4.583958, 5.105142, 15.147491], [2.446979, 5.516404, 16.767005], [-2.539306, 8.395236, 13.760721], [3.871632, 1.403785, 15.147491], [1.734653, 1.815047, 16.767005], [0.31, 5.927665, 13.760721], [1.734653, 7.572713, 15.147491], [-0.402326, 7.983975, 16.767005], [-0.402327, 2.226309, 13.760721], [1.022326, 3.871356, 15.147491], [-1.114653, 4.282618, 16.767005], [3.871631, 7.161451, 13.760721], [0.31, 0.17, 15.147491], [8.14559, 0.581262, 16.767005], [6.720937, 4.69388, 13.760721], [-1.826979, 6.338927, 15.147491], [6.008611, 6.750189, 16.767005]]}, "relaxed": {"symbols": ["S", "Mo", "Te", "S", "Mo", "Te", "S", "Mo", "Te", "S", "Mo", "Te", "S", "Mo", "Te", "S", "Mo", "Te", "S", "Mo", "Te", "S", "Mo", "Te", "S", "Mo", "Te", "S", "Zr", "Se", "S", "Zr", "Se", "S", "Zr", "Se", "S", "Zr", "Se", "S", "Zr", "Se", "S", "Zr", "Se", "S", "Zr", "Se"], "cell": [[9.972569, 0.0, 0.0], [-4.986285, 8.636498, 0.0], [0.0, 0.0, 23.658834]], "positions": [[0.002755, 1.917551, 10.370723], [-0.000201, -0.001129, 8.900938], [0.000353, 1.919396, 7.0], [-1.658845, 4.798048, 10.385444], [-1.661064, 2.879775, 8.90269], [-1.661844, 4.798223, 7.001494], [-3.327024, 7.673213, 10.379991], [6.648231, 5.755627, 8.904824], [-3.324106, 7.676424, 7.00088], [3.324378, 1.916243, 10.384525], [3.323332, -0.000769, 8.904669], [3.324398, 1.919221, 7.001727], [1.662458, 4.798463, 10.385591], [1.664267, 2.879322, 8.903702], [1.662276, 4.798257, 7.001661], [-0.001245, 7.678039, 10.386605], [0.000823, 5.758272, 8.90529], [-0.000255, 7.676977, 7.001576], [6.650849, 1.922385, 10.380388], [6.646372, 0.001953, 8.903165], [6.648167, 1.919656, 7.001109], [4.984988, 4.79872, 10.385606], [4.985805, 2.8793, 8.905687], [4.986202, 4.797908, 7.001931], [3.320659, 7.680115, 10.374101], [3.323977, 5.757542, 8.904429], [3.323809, 7.676879, 7.00036], [6.006184, 0.987742, 13.678711], [7.433642, 2.637893, 15.047859], [5.296742, 3.049115, 16.658616], [3.158989, 3.460859, 13.677492], [4.58307, 5.105276, 15.049076], [2.446101, 5.516202, 16.658494], [-2.536453, 8.397591, 13.679484], [3.872637, 1.40402, 15.04788], [1.735104, 1.815335, 16.657891], [0.309725, 5.928392, 13.676407], [1.7338, 7.571632, 15.048427], [-0.402372, 7.983084, 16.658834], [-0.405946, 2.227685, 13.688117], [1.021901, 3.871144, 15.048352], [-1.114693, 4.283382, 16.658082], [3.875751, 7.159665, 13.683322], [0.31043, 0.168995, 15.050082], [8.145097, 0.580867, 16.657762], [6.720907, 4.694758, 13.677899], [-1.827217, 6.340065, 15.048], [6.009055, 6.750135, 16.658535]]}}, "notes_on_the_results": {"warnings": ["One barrier is too near zero for this method to settle the type of alignment."]}, "run_times": ["r²SCAN+rVV10 relaxation of a free sheet in VASP, on 10×10 k-points (3 atoms): 472 s on 16 vCPUs (Intel Xeon).", "r²SCAN and HSE06 bands of a free sheet in VASP, on 18×18 k-points (3 atoms): 262 s on 16 vCPUs (Intel Xeon).", "r²SCAN bands of a free sheet with spin–orbit coupling in VASP, on 36×36 k-points (3 atoms): 470 s on 16 vCPUs (Intel Xeon).", "r²SCAN+rVV10 relaxation of a free sheet in VASP, on 9×9 k-points (3 atoms): 398 s on 16 vCPUs (AMD EPYC).", "r²SCAN and HSE06 bands of a free sheet in VASP, on 12×12 k-points (3 atoms): 125 s on 16 vCPUs (Intel Xeon).", "r²SCAN bands of a free sheet with spin–orbit coupling in VASP, on 24×24 k-points (3 atoms): 272 s on 16 vCPUs (AMD EPYC).", "r²SCAN+rVV10 search for the stack's spacing in VASP, on 3×3 k-points (48 atoms): 3,967 s on 16 vCPUs (AMD EPYC).", "r²SCAN+rVV10 relaxation of the stack in VASP, on 3×3 k-points (48 atoms): 1,439 s on 16 vCPUs (AMD EPYC).", "r²SCAN+rVV10 energy and dipole of the stack in VASP, on 3×3 k-points (48 atoms): 1,458 s on 16 vCPUs (Intel Xeon).", "r²SCAN+rVV10 energy and dipole of the stack's lower sheet in VASP, on 3×3 k-points (27 atoms): 560 s on 16 vCPUs (AMD EPYC).", "r²SCAN+rVV10 energy and dipole of the stack's upper sheet in VASP, on 3×3 k-points (21 atoms): 456 s on 16 vCPUs (AMD EPYC)."]}